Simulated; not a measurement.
{"formula": "ZrMo4", "space_group": "I4/m", "property": "electric field gradients and quadrupole couplings", "method": {"name": "r²SCAN", "program": "dft", "known_error": "In our tests on 74 crystals, 83 quadrupole couplings of various elements lay typically 10% from the measured ones, and within 25% four times in five, though small ones can be far off."}, "notes": ["The gradients are for atoms at rest. Vzz is the tensor's principal value of largest size. A coupling is the size of eQVzz/h, for the isotope's tabulated quadrupole moment Q (Stone, IAEA, INDC(NDS)-0833, 2021)."], "caution": "Some of these results are doubtful; see the notes after them.", "values": {"sites": {"Zr": {"Vzz_1e21_V_per_m2": 3.01, "asymmetry": 0.0, "isotope": "91Zr", "quadrupole_coupling_size_MHz": 12.8, "highest_NQR_line_MHz": 3.84}, "Mo": {"Vzz_1e21_V_per_m2": 2.97, "asymmetry": 0.45, "Vzz_axis": "at right angles to c", "isotope": "95Mo", "quadrupole_coupling_size_MHz": 1.58, "highest_NQR_line_MHz": 0.457}}}, "structure": {"cell": {"a": 7.224, "c": 3.194}, "sites": [["Zr", "2a", 0, 0, 0], ["Mo", "8h", 0.1906, 0.3976, 0]], "relaxed_in": "r²SCAN", "starting_structure": "a calculated one from the Alexandria database"}, "ground_state": {"method": "r²SCAN", "program": "dft", "energy_above_hull_meV_per_atom": 72, "magnetic_order": "none"}, "notes_on_the_results": {"notes": ["By Löwdin's projections, Mo's d orbitals hold 5.28 electrons, and dxy + dx²−y² − (dxz + dyz)/2 − dz² is −0.08, with z along the axis of Vzz. These counts move charge from anions to cations, so they compare only between sites with like neighbours, and to about 0.03 electron. A positive imbalance makes Vzz more positive, but uneven p orbitals, which aren't counted, often outweigh it.", "At Zr, a coarser mesh of k-points may change the gradient by up to a quarter, or by 0.04 × 10²¹ V/m² where it is small."]}, "run_times": {"this_property": ["r²SCAN single point with electric field gradients (5 atoms, 5,184 k-points): 12 s on 16 vCPUs (AMD EPYC).", "r²SCAN single point with electric field gradients (5 atoms, 2,187 k-points): 17 s on 4 vCPUs (AMD EPYC).", "r²SCAN single point (5 atoms, 1,029 k-points): 11 s on 4 vCPUs (AMD EPYC).", "Together these used 5.1 vCPU-minutes."]}}